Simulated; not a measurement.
{"formula": "Rb2ZnF6", "space_group": "Fm-3m", "property": "magnetocrystalline anisotropy and orbital moments", "method": {"name": "r²SCAN with spin–orbit coupling, by second variation with a local stand-in for r²SCAN's exchange–correlation kernel in the spins' response", "program": "dft", "known_error": "Our tests hardly cover such a crystal, and so don't give its error."}, "notes": ["Orbital moments are means over a site's atoms, within atomic spheres, in second variation, and positive where parallel to the atom's spin.", "The finest k-mesh has 512 points, with 168 empty bands and a smearing of 0.05 eV.", "The anisotropy is for 0 K, and includes the dipolar energy. We haven't tested the orbital moments against measurements.", "The remaining notes are on the crystal's structure and ground state.", "r²SCAN can choose the wrong magnetic order, or give one to a crystal that really has none."], "caution": "Some of these results are doubtful; see the notes after them.", "structure": {"cell": {"a": 8.472}, "sites": [["Rb", "8c", 0.25, 0.25, 0.25], ["Zn", "4a", 0, 0, 0], ["F", "24e", 0.221, 0, 0]], "relaxed_in": "r²SCAN", "starting_structure": "a calculated one from the Alexandria database"}, "values": {"anisotropy_constant_MJ_per_m3": -0.0063, "anisotropy_energy_meV_per_magnetic_atom": -0.006, "easy_plane_at_right_angles_to": "c", "direction_is_clear_of_the_known_error": false, "orbital_moments_μB": {"spins along c": {"Zn": 0.023}, "spins along a": {"Zn": 0.023}}}, "ground_state": {"method": "r²SCAN", "program": "dft", "energy_above_hull_meV_per_atom": 10, "magnetic_order": "antiferromagnetic"}, "notes_on_the_results": {"notes": ["In the calculated order, spins are opposed in 2/3 of the Zn–Zn pairs at 5.99 Å and in none at 8.47 Å. The real crystal's pattern can be another.", "These values may be far off, even in sign, since it is an insulator whose Zn has 5 of one spin's d orbitals, and 5 of the other's, over 80% full.", "Spin–orbit coupling is added to the collinear state by second variation. In r²SCAN the spin moments within atomic spheres are Zn ±0.44, F ±0.25 μB. Without spin–orbit coupling, and on a rough k-mesh, the gap is about 1.0 eV.", "The spins come out lying in the plane at right angles to c. Along c they cost 0.0060 meV per magnetic atom more, so K = −0.0063 MJ/m³. K is less than semilocal functionals usually miss by in an insulator, so which direction is easier isn't settled. The order has less symmetry than the crystal, and this is for the domain whose spins are reversed by the shortest step along [011] and kept by that along [110].", "In meV per magnetic atom, the energy along a less that along c is made of −0.0001 from spin–orbit coupling in second variation and −0.0059 from the dipolar fields of every atom's moment, an anion's too (without a sample's shape). Half the change in each element's spin–orbit energy is Rb +0.0002, Zn +0.0010, F −0.0013. That splits what two elements cause together equally between them, and would add up to the first part if second order were exact.", "The remaining notes are on the crystal's structure and ground state.", "At its size, the gap in r²SCAN is typically 20 to 40% too narrow, by our tests, and can be under half the real one."]}, "run_times": {"this_property": ["r²SCAN single point with force-theorem magnetic anisotropy (18 atoms, 64 k-points, spin-polarised): 1.9 min on 4 vCPUs (Intel Xeon).", "r²SCAN single point with force-theorem magnetic anisotropy (18 atoms, 64 k-points, 512-point k-mesh for the non-self-consistent bands, spin-polarised): 37 s on 16 vCPUs (AMD EPYC).", "pymatgen, Ewald sums of magnetic dipoles: 1 s on 4 vCPUs (Intel Xeon).", "Together these used 17 vCPU-minutes."]}}